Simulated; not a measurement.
{"formula": "RbF2", "space_group": "I4/mmm", "property": "relaxed structure and formation energy", "method": {"name": "r²SCAN", "program": "dft", "known_error": "On oxides and halides in our tests, it missed measured formation enthalpies by 0.07 eV per atom and volumes by 1% on average. Its competing phases and elements may have used any of our builds. Put on one zero, their energies agreed within 0.13 meV per atom in nine of ten, but about one magnetic run in fifty ended in another state."}, "notes": ["A learned potential took the relaxation's first steps, and DFT finished it. No distortion of lower symmetry was looked for, except any that an order of spins or orbitals brings, so the crystal may be unstable against one.", "The hull is built from a list of measured and predicted phases of these elements, in the same method. Most of those were relaxed by a learned potential and then loosely by DFT, which in a few left the potential's cell as it was.", "The formation energy is relative to bcc Rb and F₂ molecules.", "Its gap is called direct or indirect in the zone of the magnetic cell, which is twice as large as the crystal's primitive cell and folds its bands.", "Where the moments lie on non-metals, the gap in r²SCAN can be far narrower than a hybrid functional's.", "r²SCAN can choose the wrong magnetic order, or give one to a crystal that really has none."], "caution": "Some of these results are doubtful; see the notes after them.", "structure": {"cell": {"a": 3.888, "c": 7.641}, "sites": [["Rb", "2a", 0, 0, 0], ["F", "4e", 0, 0, 0.3724]], "relaxed_in": "r²SCAN", "before_relaxation": {"source": "a calculated one from the Alexandria database", "space_group": "I4/mmm", "cell": {"a": 3.972, "c": 7.81}, "sites": [["Rb", "2a", 0, 0, 0], ["F", "4e", 0, 0, 0.373]]}}, "values": {"formation_energy_eV_per_atom": -2.039, "energy_above_hull_meV_per_atom": 0, "cohesive_energy_eV_per_atom": 2.87, "band_gap_eV": 2.44, "gap_is_direct": true, "least_direct_gap_eV": 2.44, "density_g_per_cm3": 3.55, "volume_Å3_per_atom": 19.25, "magnetic_order": "antiferromagnetic", "kind_of_order_is_decided_in_this_method": false, "net_moment_μB_per_formula_unit": 0.0, "dimensions_of_bonding": 3, "is_polar": false, "nearest_neighbours_Å": {"F–F": 1.95, "Rb–F": 2.85}, "neighbours": {"Rb": "10 F (2 at 2.85 and 8 at 2.92 Å)", "F": "1 F at 1.95 Å and 5 Rb (1 at 2.85 and 4 at 2.92 Å)"}, "shortest_distances_of_other_pairs_Å": {"Rb–Rb": 3.89}, "lowest_mixture_of_other_formulas": [{"formula": "RbF3", "space_group": "R-3m", "share_of_atoms": 0.667, "formation_energy_eV_per_atom": -1.562, "structure_is_from": "our own calculations"}, {"formula": "RbF", "space_group": "Fm-3m", "share_of_atoms": 0.333, "formation_energy_eV_per_atom": -2.87, "structure_is_from": "the Materials Project"}], "energy_above_that_mixture_meV_per_atom": -41}, "notes_on_the_results": {"notes": ["The lowest orders that were compared lie within 1 meV per magnetic atom of each other, so in this method the crystal would order only below about 10 K, if at all, unless other pairs of spins couple more strongly.", "Another structure of this formula, one from the Materials Project in space group P4_2/mnm, lies 78 meV per atom above the crystal.", "The relaxed crystal is itself among the listed phases, one from Alexandria.", "The magnetic order is undecided, since the lowest states are too close to rank with confidence.", "The gap depends on the order: in r²SCAN and on the same k-points, another state, with a net moment of 1.0 μB per formula unit, has a gap that is 0.14 eV narrower."]}, "run_times": {"relaxation_and_ground_state": ["The learned potential PET-MAD, first guess at the structure, which DFT may not use (3 atoms): 9 s on 4 vCPUs (AMD EPYC).", "r²SCAN single point, 15 runs: from 3 s (3 atoms, 5×5×5 k-mesh, light settings) to 7 s (12 atoms, 32 k-points, spin-polarised, light settings) on 4 vCPUs (AMD EPYC), summing to 75 s.", "r²SCAN single point (6 atoms, 500 k-points, spin-polarised): 6 s on 16 vCPUs (AMD EPYC).", "r²SCAN relaxation (3 atoms, 147 k-points, spin-polarised, 6 steps): 6 s on 4 vCPUs (AMD EPYC).", "r²SCAN single point (3 atoms, 5×5×5 k-mesh, spin-polarised, light settings): 5 s on 4 vCPUs (AMD EPYC).", "r²SCAN single point with band energies, 2 runs (6 atoms, 500 k-points, spin-polarised): 11 s (bands at 154 k-points) and 13 s (bands at 21 k-points) on 16 vCPUs.", "Together these used 14 vCPU-minutes."]}}